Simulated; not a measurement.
{"formula": "DyRu2Si2", "space_group": "I4/mmm", "property": "electric field gradients and quadrupole couplings", "method": {"name": "r²SCAN", "program": "our DFT code", "known_error": "In our tests on 74 crystals, 83 quadrupole couplings of various elements lay typically 10% from the measured ones, and within 25% four times in five, though small ones can be far off."}, "notes": ["The gradients are for atoms at rest. Vzz is the tensor's principal value of largest size. A coupling is the size of eQVzz/h, for the isotope's tabulated quadrupole moment Q (Stone, IAEA, INDC(NDS)-0833, 2021).", "In our tests on five metals of lanthanides with 4f in the core, each relaxed in both codes, our DFT code's and VASP's gradients at atoms other than the lanthanide and Pt differed by up to a quarter, and small ones and their asymmetries by more.", "Any hyperfine field from the 4f moments of Dy is left out.", "The remaining notes are on the crystal's structure and ground state.", "Dy is calculated as trivalent, with its 4f electrons held in the core, so their moment and levels are left out. Its PAW file is pslibrary's, regenerated with an added f projector that was set by agreement with VASP."], "caution": "Some of these results are doubtful; see the notes after them.", "values": {"sites": {"Dy": {"Vzz_1e21_V_per_m2": null}, "Ru": {"Vzz_1e21_V_per_m2": 6.14, "asymmetry": 0.0, "Vzz_axis": "along c", "isotope": "101Ru", "quadrupole_coupling_size_MHz": 68.3, "highest_NQR_line_MHz": 20.5}, "Si": {"Vzz_1e21_V_per_m2": 2.19, "asymmetry": 0.0}}}, "structure": {"cell": {"a": 4.162, "c": 9.508}, "sites": [["Dy", "2a", 0, 0, 0], ["Ru", "4d", 0, 0.5, 0.25], ["Si", "4e", 0, 0, 0.3675]], "relaxed_in": "r²SCAN", "starting_structure": "a measured one from the Crystallography Open Database"}, "ground_state": {"method": "r²SCAN", "program": "our DFT code", "energy_above_hull_meV_per_atom": 0, "magnetic_order_without_4f_moments": "none"}, "notes_on_the_results": {"notes": ["In 10²¹ V/m², Vzz comes out as −19.3 (asymmetry 0.00) at Dy. That isn't given as a value, since the 4f electrons are frozen as a round shell, which leaves out their own gradient.", "By Löwdin's projections, Ru's d orbitals hold 7.56 electrons, and dxy + dx²−y² − (dxz + dyz)/2 − dz² is −0.17, with z along the axis of Vzz. These counts move charge from anions to cations, so they compare only between sites with like neighbours, and to about 0.03 electron. A positive imbalance makes Vzz more positive, but uneven p orbitals, which aren't counted, often outweigh it.", "At Si, a coarser mesh of k-points may change the gradient by up to a quarter, or by 0.04 × 10²¹ V/m² where it is small."]}, "run_times": {"this_property": ["Our DFT code, r²SCAN single point with electric field gradients, 2 runs (5 atoms): 12 s (2,304 k-points) and 19 s (4,800 k-points) on 4 vCPUs (AMD EPYC).", "Our DFT code, r²SCAN single point (5 atoms, 1,152 k-points): 10 s on 4 vCPUs (AMD EPYC).", "Together these used 2.7 vCPU-minutes."]}}